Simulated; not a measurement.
{"formula": "Zn2TiO4", "space_group": "P4_322", "property": "quasiparticle band gap", "method": {"name": "G₀W₀ from r²SCAN with the DFT code's correction for the incomplete basis and the self-energy's off-diagonal terms, without phonons or spin–orbit coupling, but for the values that name the coupling", "program": "The DFT code, with the basis correction and the off-diagonal terms from", "known_error": "In our tests on 28 compounds of Ti, V or Cr, G₀W₀ from r²SCAN with the basis correction and the self-energy's diagonal alone missed 9 measured band gaps by 0.3 eV on average (by 6% in the median) and by 0.9 at worst, and was too wide in 7 and too narrow in 2. It lay from 0.27 eV below to 2.61 eV above the 19 measured optical gaps, which excitons can lower, and differed from them by 32% in the median. Spin–orbit coupling was included in 24 of those tests. This record also has the off-diagonal terms, which usually narrow the gaps of Zn's oxides. With them, we have no test against measurement on like compounds."}, "notes": ["For the gap with spin–orbit coupling, each band edge is moved as the coupling moves it in r²SCAN.", "Excitons absorb light below this gap: by some tens of meV in a covalent semiconductor, by up to several tenths of an eV in an oxide, and by 1 to 4 eV where molecular ions or separate groups, such as NO₂⁻ or VO₄³⁻, hold them."], "caution": "Some of these results are doubtful; see the notes after them.", "values": {"band_gap_eV": 4.49, "gap_type": "direct, or nearly so", "valence_top_at": "Γ", "conduction_bottom_at": "Γ", "least_direct_gap_eV": 4.49, "numerical_error_eV": 0.25, "quasiparticle_weight_at_valence_top": 0.75, "quasiparticle_weight_at_conduction_bottom": 0.75, "gap_between_the_same_states_in_r²SCAN_eV": 2.8, "gap_between_the_same_states_with_bare_exchange_eV": 16.1, "band_gap_with_spin_orbit_eV": 4.48, "least_direct_gap_with_spin_orbit_eV": 4.48}, "measured": ["Measured on Zn2TiO4 (cubic inverse spinel, Fd-3m): optical gap 3.44 eV (direct Tauc plot, phase assigned within multiphase powder, diffuse reflectance Tauc plot).", "Measured on Zn2TiO4 (cubic inverse spinel, Fd-3m): optical gap 3.56 eV (direct Tauc plot, phase assigned within multiphase powder, diffuse reflectance Tauc plot)."], "structure": {"cell": {"a": 5.999, "c": 8.38}, "sites": [["Zn", "4a", 0, 0.2432, 0], ["Zn", "4c", 0.2534, 0.2534, 0.625], ["Ti", "4b", 0.5, 0.2376, 0], ["O", "8d", 0.0244, 0.2646, 0.2503], ["O", "8d", 0.265, 0.4844, 0.0168]], "relaxed_in": "r²SCAN", "starting_structure": "a measured one from the Crystallography Open Database"}, "ground_state": {"method": "r²SCAN", "program": "dft", "energy_above_hull_meV_per_atom": 13, "band_gap_eV": 2.79, "magnetic_order": "none"}, "notes_on_the_results": {"notes": ["Other k-points, in another valley or along a flat band, lie so near an edge in energy that whether the gap is direct is too close to tell. Taken at face value, the valence band is 0.02 eV lower at Z than at Γ.", "On 27 k-points, with the screening and the empty bands cut off at 100 eV, G₀W₀'s gap is an unconverged 4.57 eV between the two states that form the edges with the basis correction, but before the bands mix. Extrapolating the mesh, from 8 and 27 points, changes that by 0.00 eV. The DFT code's own correction for the incomplete basis, taken from two further runs on that finer mesh, one without it and one with it and with the program's own choice of bands and screening cutoff, changes it by +0.04 eV. The self-energy's off-diagonal terms, which let the bands mix, are from one more run on that mesh, and change the gap by −0.12 eV. The numerical error is about ±0.25 eV, mostly from the basis. The basis's share of that error isn't measured for this crystal, but is taken as 40% of the correction, and at least 0.25 eV. That of the mixing isn't estimated, and is left out.", "Where r²SCAN mixes Zn's filled 3d levels into the valence top, the off-diagonal terms can undo part of that and raise the top, though no second code has checked by how much.", "The weights Z, the gaps between the same states and any remark on the bands' order are for the states before they mix.", "The compact d levels of Ti and Zn converge very slowly with the basis in GW, so where they form a band edge, the gap rests on the DFT code's correction for that basis, and may be off by a few tenths of an eV. Its accuracy isn't established for Ti and Zn, where the error may be larger.", "Spin–orbit coupling changes r²SCAN's gap by under 0.02 eV.", "The quasiparticle equation is linearised, but for the off-diagonal terms' effect, which is the difference between its roots with and without them. The weights Z are from the runs without the basis correction.", "The DFT code gives the quasiparticle levels and their correction for the basis, and our own scripts extrapolate them in k-points and interpolate them onto a denser mesh of k-points."]}, "run_times": {"this_property": ["G₀W₀@r²SCAN quasiparticle energies with their ground state (28 atoms, 8 k-points, 805 bands, 100 eV screening cutoff): 2.4 min on 4 vCPUs (AMD EPYC).", "G₀W₀@r²SCAN quasiparticle energies with their ground state (28 atoms, 3×3×3 k-mesh, 805 bands, 100 eV screening cutoff): 46 s on 16 vCPUs (AMD EPYC).", "r²SCAN single point with band energies, 2 runs (28 atoms, 36 k-points): 20 s (bands at 6 k-points) and 35 s (bands at 2 k-points) on 4 vCPUs (AMD EPYC).", "G₀W₀@r²SCAN quasiparticle energies without the basis correction, with their ground state (28 atoms, 3×3×3 k-mesh, 805 bands, 100 eV screening cutoff): 9.2 min on 4 vCPUs (Intel Xeon).", "G₀W₀@r²SCAN quasiparticle energies with the basis correction, with their ground state (28 atoms, 3×3×3 k-mesh, 569 bands, 100 eV screening cutoff): 12 min on 4 vCPUs (Intel Xeon).", "G₀W₀@r²SCAN quasiparticle energies with the basis correction and off-diagonal terms, with their ground state (28 atoms, 3×3×3 k-mesh, 569 bands, 100 eV screening cutoff): 4.2 min on 4 vCPUs (Intel Xeon).", "r²SCAN+SOC single point with band energies (28 atoms, 36 k-points, with a search for the band edges over many further k-points): 32 s on 16 vCPUs (AMD EPYC).", "Together these used 2.3 vCPU-hours."]}}